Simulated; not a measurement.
{"formula": "Zn4TeSe3", "space_group": "R3m", "property": "point defect", "of": {"defect": "F on Se's site", "site": ["Se", "3a", 0, 0, 0.5557]}, "method": {"name": "HSE06 supercell at one k-point, with the atoms held where r²SCAN+rVV10 left them after a search in PBEsol, and corrected for its size", "program": "VASP 6.6.1, with our DFT code for the band gap and the permittivities, and pydefect 0.10.1 for the correction", "known_error": "Twenty donors' levels were 0.13 eV from measured ones on average, but the eight deeper than 0.1 eV were 0.3 off and the worst 1.2."}, "notes": ["Only the nearest neighbours are listed, so longer bonds may be left out.", "The remaining notes are on the crystal's structure and ground state.", "Without spin–orbit coupling, a narrow gap in r²SCAN+rVV10 of a compound of Sb, Te, Hg or Tl can be too wide as well as too narrow.", "With spin–orbit coupling a gap in r²SCAN+rVV10 is usually too narrow, so it needn't be nearer the real one than the gap without."], "values": {"host_band_gap_eV": 1.52, "stable_charges": [1, -1], "transition_levels": [{"charges": "+1/-1", "above_valence_band_eV": 1.2, "below_conduction_band_eV": 0.31}]}, "structure": {"cell": {"a": 4.07, "c": 39.843}, "sites": [["Zn", "3a", 0, 0, 0], ["Zn", "3a", 0, 0, 0.2418], ["Zn", "3a", 0, 0, 0.4943], ["Zn", "3a", 0, 0, 0.7469], ["Te", "3a", 0, 0, 0.3077], ["Se", "3a", 0, 0, 0.061], ["Se", "3a", 0, 0, 0.5557], ["Se", "3a", 0, 0, 0.8083]], "relaxed_in": "r²SCAN+rVV10", "starting_structure": "a calculated one from the Alexandria database"}, "ground_state": {"method": "r²SCAN+rVV10", "program": "our DFT code", "energy_above_hull_meV_per_atom": 23, "magnetic_order": "none"}, "notes_on_the_results": {"notes": ["Charges from +1 to −1 were calculated, in a supercell of 56 atoms whose images lie 10.8 Å apart. There, at one mean-value k-point, away from Γ, VASP relaxed twelve defect structures with PBEsol, and then, with r²SCAN+rVV10, the best at each charge that the defect held. A relaxation stops, often at its first step in the second functional, once it is predicted to gain under 4 meV more in the first or 8 meV in the second, and that gain is counted. One that runs out of steps may have up to 50 meV left. The size correction (after Kumagai and Oba) uses a static permittivity of 9.6 to 9.8 by axis. Of three sites it is on the one that is lowest at a charge of +1, by 0.02 and 0.06 eV in PBEsol. Its other charges were started only there, and on another site its levels may differ.", "VASP then ran HSE06 on four of the defect's structures and on the perfect cell, with the atoms held. Those are the states that were stable in r²SCAN or might become so, and the hybrid hasn't tested any other charge. The valence-band top is the perfect cell's highest level, moved by r²SCAN's step from its k-point to the true top, and the gap of 1.5 eV is HSE06's by our DFT code. These values leave out spin–orbit coupling, which narrows the ground state's gap by 0.27 eV.", "As the Fermi level rises through the gap, the defect's charge goes from +1 to −1. (+1/−1) lies 1.20 eV above the valence-band top and 0.31 eV below the conduction-band bottom. It takes more than one electron at once (negative U), and there the charge 0 lies 0.29 eV higher by a hydrogen-like estimate.", "Counting from the valence-band top, the study from r²SCAN+rVV10's energies, in the same gap, has (+1/−1) at 1.01 eV.", "At a charge of +1, it has 2 Zn at 2.01 Å, where Se had 4 Zn at 2.45 to 2.47 Å (of which 2 Zn are now 3.50 Å away), and lies 0.7 Å off the site. At a charge of −1, it has 2 Zn at 2.00 Å, where Se had 4 Zn at 2.45 to 2.47 Å (of which 2 Zn are now 2.84 to 3.03 Å away), and lies 1.2 Å off the site, and 2 Zn atoms have moved 0.7 to 0.8 Å towards the defect's site."]}, "run_times": {"this_property": ["Our DFT code, r²SCAN single point, 2 runs (8 atoms): 8 s (64 k-points) and 9 s (256 k-points) on 4 vCPUs.", "Our DFT code, r²SCAN single point with band energies, 3 runs (8 atoms): from 7 s (64 k-points, bands at 3 k-points) to 22 s (64 k-points, bands at 48 k-points) on 4 vCPUs, summing to 36 s.", "Our DFT code, HSE06 single point (8 atoms, 100 k-points): 50 s on 16 vCPUs (AMD EPYC).", "Our DFT code, r²SCAN DFPT Γ-point phonons, permittivity and Born charges with their ground state (8 atoms, 128 k-points, 432-point k-mesh for the density and further k-points of its own for the field's response): 63 s on 16 vCPUs (AMD EPYC).", "pydefect, finite-size charge corrections, 19 runs: 2 to 4 s each on 4 vCPUs, summing to 51 s.", "Its runs, timed or not, include those on the perfect crystal, and the semilocal search for the defect's structures."]}}